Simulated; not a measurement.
{"formula": "Li2MnO3", "space_group": "C2/m", "property": "band gap and magnetic moments under pressure", "method": {"name": "r²SCAN+U (U = 1.7 eV on Mn), from cells of slightly less and more volume with the shape and atoms relaxed, at 0 K", "program": "dft", "known_error": "In our tests of r²SCAN on nine mostly stiff crystals without moments, the gap's dE/d ln V was on average 1.0 eV from the measured one and its dE/dP 7 meV per GPa, though a soft crystal's error per GPa can be many times that, and those tests say nothing of a magnet's slopes."}, "notes": ["The remaining notes are on the crystal's structure and ground state.", "In our tests on oxides, the gap in r²SCAN with a U missed measured ones by 0.5 eV on average, and was about as often too wide as too narrow.", "r²SCAN+U can choose the wrong magnetic order, or give one to a crystal that really has none."], "caution": "The crystal's structure or ground state is in some doubt; see the notes after the results.", "values": {"gap_slope_with_pressure_meV_per_GPa": 26.9, "gap_slope_with_log_volume_eV": -3.36, "least_direct_gap_slope_with_log_volume_eV": -3.54, "log_moment_slope_with_log_volume": 0.29, "hydrostatic_bulk_modulus_GPa": 125}, "structure": {"cell": {"a": 4.919, "b": 8.507, "c": 5, "beta": 109.42}, "sites": [["Li", "2a", 0, 0, 0], ["Li", "2d", 0, 0.5, 0.5], ["Li", "4g", 0, 0.3389, 0], ["Mn", "4h", 0, 0.1671, 0.5], ["O", "4i", 0.2191, 0, 0.7272], ["O", "8j", 0.2461, 0.1785, 0.2761]], "relaxed_in": "r²SCAN+U (U = 1.7 eV on Mn)", "starting_structure": "a measured one from the Crystallography Open Database"}, "ground_state": {"method": "r²SCAN+U", "program": "dft", "energy_above_hull_meV_per_atom": 0, "band_gap_eV": 2.94, "magnetic_order": "antiferromagnetic", "kind_of_order_is_decided_in_this_method": false}, "notes_on_the_results": {"notes": ["With 2% less and more volume (steps of 0.02 in ln V), and the shape and atoms relaxed, in the same magnetic order, the pressure changes by +2.62 and −2.40 GPa, which is a bulk modulus of 125 GPa. Each 1% of volume changes a by 0.28%, b by 0.28% and c by 0.44%, and the angles too.", "The r²SCAN+U gap changes by +68 meV when squeezed and by −67 meV when stretched, so dE/d ln V is −3.36 eV and dE/dP is 26.9 meV per GPa.", "The least direct gap changes by +71 meV when squeezed and by −71 meV when stretched, so its dE/d ln V is −3.54 eV and its dE/dP is 28.3 meV per GPa.", "The integral of the spin density's size, which is 0.54 μB per atom, changes by −0.56% when squeezed and by +0.59% when stretched, so d ln m/d ln V is 0.29.", "The remaining notes are on the crystal's structure and ground state.", "The magnetic order is undecided, since the lowest states are too close to rank with confidence.", "The gap depends on the order: in r²SCAN+U and on the same k-points, another state, with a net moment of 3.0 μB per formula unit, has a gap that is 0.29 eV narrower."]}, "run_times": {"this_property": ["r²SCAN+U relaxation in a fixed cell, 7 runs (24 atoms, 216 k-points, spin-polarised): from 13 s (1 step) to 2.1 min (5 steps) on 16 vCPUs (AMD EPYC), summing to 4.7 min.", "r²SCAN+U single point with band energies, 3 runs (24 atoms, 216 k-points, bands at 59 k-points, spin-polarised): 17 to 25 s each on 16 vCPUs (AMD EPYC), summing to 67 s.", "Together these used 92 vCPU-minutes."]}}